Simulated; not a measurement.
{"formula": "Sr2MnAu3Sb4", "space_group": "P-4m2", "property": "magnetic ground state among collinear orders", "method": {"name": "r²SCAN+rVV10", "program": "dft", "known_error": "On metals of V to Ni other than oxides and halides in our tests, it told rightly whether a magnet has a net moment or is an antiferromagnet in 82 of 96, made strong magnets' net moments 14% too large on average, and gave moments to 13 of 22 that have no magnetic order. Its competing phases and elements may have used any of our builds. Put on one zero, their energies agreed within 0.13 meV per atom in nine of ten, but about one magnetic run in fifty ended in another state."}, "notes": ["The moments are spins alone, and a site's is that within a sphere whose radius is about 0.4 of its atom's shortest bond.", "The values with spin–orbit coupling rest on a further run, with no atom moved and the spins started along c. All the others leave it out.", "Plain r²SCAN's moments in the antiferromagnetic metals that we tested were about right where the measured ones are large, but 1 to 2 μB too high where those are about 2 μB or less. Plain r²SCAN also gives moments, small or large, to many metals that have no magnetic order."], "caution": "Some of these results are doubtful; see the notes after them.", "values": {"magnetic_order": "antiferromagnetic", "kind_of_order_is_decided_in_this_method": true, "net_moment_μB_per_formula_unit": 0.0, "site_moments_μB": {"Mn": [4.12, -4.12]}, "with_spin_orbit": {"sizes_of_spin_moments_μB": {"Mn": 4.12}}, "without_it_on_the_same_k_points": {"sizes_of_spin_moments_μB": {"Mn": 4.12}}, "list_of_orders": [{"order": "the ground state's order (spins opposed in all of the Mn–Mn pairs at 4.70 Å and all at 11.54 Å)", "energy_meV_per_magnetic_atom": -109}, {"order": "spins opposed in all of the Mn–Mn pairs at 4.70 Å and none at 11.54 Å", "energy_meV_per_magnetic_atom": -107}, {"order": "spins opposed in half of the Mn–Mn pairs at 4.70 Å and none at 11.54 Å", "energy_meV_per_magnetic_atom": -45}, {"order": "spins opposed in half of the Mn–Mn pairs at 4.70 Å and all at 11.54 Å", "energy_meV_per_magnetic_atom": -42}, {"order": "parallel spins", "energy_meV_per_magnetic_atom": 0}]}, "structure": {"cell": {"a": 4.696, "c": 11.506}, "sites": [["Sr", "2g", 0, 0.5, 0.252], ["Mn", "1a", 0, 0, 0], ["Au", "1b", 0.5, 0.5, 0], ["Au", "2g", 0, 0.5, 0.6389], ["Sb", "1c", 0.5, 0.5, 0.5], ["Sb", "1d", 0, 0, 0.5], ["Sb", "2g", 0, 0.5, 0.8693]], "relaxed_in": "r²SCAN+rVV10", "starting_structure": "a calculated one from the Alexandria database"}, "ground_state": {"method": "r²SCAN+rVV10", "program": "dft", "energy_above_hull_meV_per_atom": 91}, "notes_on_the_results": {"notes": ["By their coarse meshes of k-points, the list's energies can be several meV off.", "Spins are opposed in all of the Mn–Mn pairs at 4.70 Å and in none at 6.64 Å. The spins form alternating (111) layers, 3.2 Å apart.", "This is the lowest state found from six collinear starts. The list's distances and energies, per Mn, are from rougher runs with fewer k-points, on the structure relaxed from parallel spins. With the two compared states relaxed and with the full k-points, this state lies 114 meV per Mn below parallel spins. The list leaves out further states, from −3.6 up."]}}